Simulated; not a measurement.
{"step": "SiI4* → SiI3* + I*", "face": "NiSi(111)", "about": "Part of a network of reactions for the thermal atomic layer deposition of NiSi on itself. The slab was cut from the crystal at rev-vdW-DF2's lattice (a = 5.156, b = 3.364, c = 5.600 Å), and is 8.2 Å thick, with its lowest 57% of atoms held and Ni and Si outermost. In rev-vdW-DF2 it had the lowest surface energy, by only 1 to 3%, of 39 endings of 9 low-index faces that aren't polar, each in its smallest cell, at chemical potentials midway between those of the film's equilibria with its two neighbouring solids. In rev-vdW-DF2's tests of this slab with Cl, CO and an adatom, a finer k-mesh than the energies' moved an energy of adsorption by up to 0.01 eV (0.8%), a wider cell (where the site was the same) by 0.009 eV (0.7%), and more held layers by 0.03 eV (2.3%), where the percentages are of those energies' mean size.", "method": "Plane-wave PAW DFT in our DFT code. rev-vdW-DF2 made the structures and vibrations, from starts that learned potentials proposed, and r²SCAN+rVV10, optB88-vdW and RPBE are single points on those structures. optB88-vdW is close kin to rev-vdW-DF2, so their agreement shows little, and RPBE has no dispersion, so it binds large fragments too weakly. A star marks what is adsorbed. Each fragment is alone in its cell on a clean face, where a film that grows is crowded and rough. Energies are electronic, with no zero-point energy unless they say so. The slab is Ni42Si48, with its lowest 51 atoms held, in a cell of 1.16 nm² by 27.5 Å, with a dipole correction. Its k-mesh is 2×2 shifted for structures and 3×3 shifted for energies, which are extrapolated from a Gaussian smearing of 0.2 eV. Each energy had a search for lower electronic states. rev-vdW-DF2's also tested for a magnet, and the other methods have spin only where it found one. Wavenumbers are with the slab held still, so by the reduced mass the stretch of a bond to one of its atoms is too low, by up to about half where that atom is much the lighter. Reactants and products are each at their lowest found, and apart, from runs that aren't among those timed here. For a metal complex that any cycle doses, a whole silane, H2, O2, O3 and N2O, that is only among the forms in which it lands from the gas. Free molecules and solids were relaxed in rev-vdW-DF2 too, in cells and meshes of their own, and each method has one cutoff for them and the slab. Atoms count as bonded within 1.22 times the sum of their covalent radii plus 0.1 Å, and hollows of different stacking aren't told apart.", "search": "The learned potential PET-MAD began 18 scans and 40 guesses with the bonds half made, and refined the lowest, which it also tried at 24 other places. Another learned potential climbed from 32 copies of the lowest tops. DFT tried 3 of the lowest paths, and a lower one may exist. Moves between sites and conformers are taken to be faster than the step. One calculator jumped between all these structures, which is the likely cause of any warning on its trajectory's energy.", "known_errors": ["Against 15 barriers of small molecules on Ru, Rh, Ir and NiAl, derived from measurements (three are those of functionals that match molecular beams, one of them RPBE), the mean absolute error was 0.41 eV (46% of the mean size) in rev-vdW-DF2, 0.50 (55%) in r²SCAN+rVV10, 0.35 (39%) in optB88-vdW and 0.16 (18%) in RPBE. On average rev-vdW-DF2 put the 7 from the gas 0.56 eV (77%) too low, the 5 splittings on the surface 0.29 eV (31%) too low and the 3 recombinations 0.28 eV (22%) too high. In rev-vdW-DF2, 29 differences between them of over 0.2 eV (0.87 on average) were 58% off, and 86% had the right sign. So rev-vdW-DF2 missed our pass mark (0.2 eV and 25%, with differences under 50% off and 85% right in sign). RPBE met it. Trends between faces are barely tested. No measured case had a halogen, a precursor or a large ligand, or was on Mo or a silicide.", "A random 162 steps were searched again on PET-MAD alone, about three times as hard and from another seed. In rev-vdW-DF2 its top was over 0.1 eV lower (about 14% of a typical barrier) in 24, and that much higher in 11. Only 10 of the lower ones were converged saddles that lead to the products, and those were at most 0.5 eV lower.", "As a test of the program alone, VASP made r²SCAN+rVV10 single points on the same structures for 1099 steps of smaller fragments without spin. Its barriers differed from our DFT code's by a mean 0.004 eV (0.6% of their mean size), and by at most 0.03."], "outcome": "The top is a saddle that was converged on DFT's forces, with a negative curvature along its mode. DFT relaxations from its two sides gave the structures before and after it. Those could stop at 0.05 eV/Å, so either may be a shelf and no true minimum. The saddle's mode hardly changes the reacting Si–I distance, so it's mainly another motion, such as a turn, a slide or an approach to the slab.", "top_above_the_reactants_eV": {"rev-vdW-DF2": 0.02, "r²SCAN+rVV10": 0.07, "optB88-vdW": 0.03, "RPBE": 0.07, "range": "0.05 eV, of values near zero (0.05 eV without RPBE)"}, "top_above_the_free_molecule_eV": {"rev-vdW-DF2": -0.78, "r²SCAN+rVV10": -0.78, "optB88-vdW": -0.88, "RPBE": 0.37, "range": "1.25 eV, 178% of their mean size (0.10 eV without RPBE)", "signs": "differ, but only by RPBE's"}, "reaction_energy_eV": {"rev-vdW-DF2": -1.93, "r²SCAN+rVV10": -2.07, "optB88-vdW": -1.87, "RPBE": -1.59, "range": "0.48 eV, 26% of their mean size (0.20 eV without RPBE)", "signs": "agree"}, "rates": {"about": "By transition-state theory, at kT/h over the highest in free energy of the top and the two sides, with no tunnelling, diffusion or count of equivalent paths. Where two fragments meet, a constant is per site, and is to be multiplied by both coverages. The adsorbate's atoms vibrate harmonically on a rigid slab, with imaginary modes and those under 50 cm⁻¹ raised to that, which understates the entropy of what is loosely bound.", "°C": [200, 300, 400], "forward": {"rev-vdW-DF2_zero_point_change_to_the_top_eV": -0.01, "rev-vdW-DF2_prefactor_over_the_top_at_300_°C_per_s": "3.3e+12", "log10_rate_constant_per_s": {"rev-vdW-DF2": [12.4, 12.4, 12.4], "r²SCAN+rVV10": [11.9, 12.0, 12.1], "optB88-vdW": [12.3, 12.4, 12.4], "RPBE": [11.8, 12.0, 12.1], "range": [0.6, 0.4, 0.3], "range_without_RPBE": [0.5, 0.4, 0.3]}}, "backward": {"rev-vdW-DF2_zero_point_change_to_the_top_eV": 0.0, "rev-vdW-DF2_prefactor_over_the_top_at_300_°C_per_s": "2.4e+12", "log10_rate_constant_per_s": {"rev-vdW-DF2": [-8.4, -4.8, -2.2], "r²SCAN+rVV10": [-10.4, -6.5, -3.7], "optB88-vdW": [-7.8, -4.3, -1.8], "RPBE": [-5.4, -2.3, -0.1], "range": [5.0, 4.2, 3.6], "range_without_RPBE": [2.6, 2.2, 1.9]}}, "from_the_gas": {"about": "Of an ideal gas that is trapped at every collision, and then either leaves or takes this step, on 15 sites a nm².", "collisions_per_site_and_s_at_10_Pa": [3500.0, 3200.0, 2900.0], "log10_chance_per_collision": {"rev-vdW-DF2": [0.0, 0.0, 0.0], "r²SCAN+rVV10": [0.0, 0.0, 0.0], "optB88-vdW": [0.0, 0.0, 0.0], "RPBE": [-9.1, -8.2, -7.5], "range": [9.1, 8.2, 7.5], "range_without_RPBE": [0.0, 0.0, 0.0]}}}, "in_rev-vdW-DF2": {"apart": {"SiI4*": "I to 1 Si", "I*": "I to 1 Si", "SiI3*": "Si to 1 Ni; I to 1 Si"}, "along_the_path": {"before": {"eV_against_the_top_on_the_structures_mesh": -0.03, "parting_Si2–I4_Å": 2.47, "bonded": "I to 1 Si"}, "top": {"eV_against_the_top_on_the_structures_mesh": 0.0, "parting_Si2–I4_Å": 2.48, "bonded": "I to 1 Si"}, "after": {"eV_against_the_top_on_the_structures_mesh": -1.28, "parting_Si2–I4_Å": 4.27, "bonded": "Si to 1 Si; I to 1 Si (×2); I to 1 Ni"}}, "at_the_top": {"bonds_to_the_slab_Å": {"I3–Si(s)": [2.8]}, "own_bonds_Å": {"I1–Si2": 2.48, "Si2–I3": 2.62, "Si2–I4": 2.48, "Si2–I5": 2.51}, "bader_charge_e": -0.14, "bader_charges_e": {"I1": -0.37, "Si2": 1.22, "I3": -0.26, "I4": -0.39, "I5": -0.34}, "work_function_eV": {"clean": 4.92, "with_it": 4.78}, "largest_move_of_a_slab_atom_Å": 0.07, "wavenumbers_cm-1": "4i 12 14 19 24 32 50 60 64 71 78 112 294 343 369", "structure_Å": "I1 0.00 0.00 6.33; Si2 -0.10 0.32 3.88; I3 1.71 -1.05 2.57; I4 0.16 2.70 3.24; I5 -2.29 -0.46 2.93; Si(s) 2.70 -1.11 -0.05"}}, "notes": ["SiI4* is taken as it lands from the gas, with no full bond from its Si to the slab. A form with one may be much lower, and may be the one in which it lands on another face.", "In RPBE the reactant lies above the free molecule at this structure, so that method's rates here mean little."], "run_times": ["a search for a fragment's poses with the learned potential PET-MAD (95 atoms): 625 s on 16 vCPUs (Intel Xeon).", "a search for a step's saddles with the learned potential PET-MAD (95 atoms): 881 s on 16 vCPUs (AMD EPYC).", "rev-vdW-DF2 search for a saddle and its ends in our DFT code, with the learned potential PET-MAD choosing the steps (95 atoms): 1,262 s on 16 vCPUs (AMD EPYC).", "rev-vdW-DF2 relaxation of a slab in our DFT code (90 atoms): 40 s on 16 vCPUs (AMD EPYC).", "rev-vdW-DF2 single point on a slab in our DFT code, with a search for lower electronic states, 3 runs (90 to 95 atoms): 25 to 1,044 s each on 16 vCPUs (AMD EPYC, Intel Xeon).", "r²SCAN+rVV10 single point on a slab in our DFT code, with a search for lower electronic states, 2 runs (90 to 95 atoms): 171 to 236 s each on 16 vCPUs (AMD EPYC).", "optB88-vdW single point on a slab in our DFT code, with a search for lower electronic states, 2 runs (90 to 95 atoms): 38 to 43 s each on 16 vCPUs (AMD EPYC).", "RPBE single point on a slab in our DFT code, with a search for lower electronic states, 2 runs (90 to 95 atoms): 40 to 44 s each on 16 vCPUs (AMD EPYC).", "searches for saddles and their ends with a learned potential, and not DFT (95 atoms): 20 s on one shared H100.", "rev-vdW-DF2 force constants of an adsorbate by finite differences in our DFT code (95 atoms): 399 s on 16 vCPUs (AMD EPYC)."]}